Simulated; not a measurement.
{"formula": "Nb2AuC", "space_group": "R-3m", "property": "orbital make-up of the electronic states", "method": {"name": "r²SCAN, with Löwdin's projections of the states", "program": "our DFT code", "known_error": "In our tests on 61 crystals, our DFT code and VASP agreed within 0.05 eV on a centre and 1 point on a share nine times in ten, but another choice of orbitals often changes a share by 10 to 60% of itself, and typically moves a centre by 0.1 eV, or by 0.3 for an early metal's d and 0.7 for a metal's p."}, "notes": ["Our DFT code projects the states on free atoms' orbitals, made orthogonal by Löwdin's method, and our own script averages over energy, so counts and shares are approximate.", "A shell's centre is the mean energy of the middle 80% of its filled states, over all its element's atoms, and its marks are the means around their 10% and 90% points. Its count includes its share of the bonds, so a formally empty shell has one too.", "Energies are from the Fermi level, and states are counted down to −12 eV, or −17 for Nb 4d and C 2p. A shell may have gaps between its marks, so its centre is a mean and needn't be a level. Weight in a distant band can pull a mark far out, and the centre too.", "Densities of states are of both spins, and are converged to about 5%, except beside narrow peaks and in dips. Those at the Fermi level are averaged over about 0.1 eV, so beside a steep edge they take in its tail.", "The rest of the states lies in shells that aren't named, such as most elements' outer s, or in no orbital, as between the atoms. Most metals' empty p shells aren't projected on, so their neighbours' counts and shares take in part of that weight.", "These states are calculated without spin–orbit coupling, which would split Au 5d."], "values": {"filled_shells": {"Nb 4d": {"electrons_per_atom": 4.1, "centre_eV": -3.21, "lower_mark_eV": -7.6, "upper_mark_eV": -0.6}, "Au 5d": {"electrons_per_atom": 9.6, "centre_eV": -4.7, "lower_mark_eV": -5.8, "upper_mark_eV": -2.9}, "C 2p": {"electrons_per_atom": 3.2, "centre_eV": -4.69, "lower_mark_eV": -6.2, "upper_mark_eV": -3.3}}, "states_at_the_fermi_level_per_eV_per_atom": 0.51, "mean_states_per_eV_per_atom_in_ranges_from_the_fermi_level": {"−1.5 to 0 eV": 0.61, "−0.3 to 0 eV": 0.46, "0 to 0.3 eV": 0.55, "0 to 1.5 eV": 0.52}, "shares_at_the_fermi_level_percent": {"Nb 4d": 75, "Au 5d": 6, "C 2p": 5, "the rest": 15}, "states_at_the_fermi_level_per_eV_per_atom_of_its_element": {"Nb 4d": 0.76, "Au 5d": 0.11, "C 2p": 0.1}}, "structure": {"cell": {"a": 3.165, "c": 20.787}, "sites": [["Nb", "6c", 0, 0, 0.2234], ["Au", "3a", 0, 0, 0], ["C", "3b", 0, 0, 0.5]], "relaxed_in": "r²SCAN", "starting_structure": "a calculated one from the Open Quantum Materials Database"}, "ground_state": {"method": "r²SCAN", "program": "our DFT code", "energy_above_hull_meV_per_atom": 0, "magnetic_order": "none"}, "notes_on_the_results": {"notes": ["Within 1.5 eV of the Fermi level the density of states, per eV and atom and averaged over about 0.1 eV, is highest (1.10) at −1.10 eV. It stays above half of that from −1.38 to −0.73 eV. Within 1.5 eV of the Fermi level it is lowest (0.21) at −0.60 eV."]}, "run_times": {"this_property": ["Our DFT code, r²SCAN single point with density of states (4 atoms, 13×13×13 k-mesh, 24×24×24 k-mesh for the density of states): 14 s on 16 vCPUs (AMD EPYC)."]}}